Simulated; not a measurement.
{"formula": "Li3RaSb2", "space_group": "C2/m", "property": "electric field gradients and quadrupole couplings", "method": {"name": "r²SCAN+rVV10", "program": "dft", "known_error": "In our tests on 74 crystals, 83 quadrupole couplings of various elements lay typically 10% from the measured ones, and within 25% four times in five, though small ones can be far off."}, "notes": ["The gradients are for atoms at rest. Vzz is the tensor's principal value of largest size. A coupling is the size of eQVzz/h, for the isotope's tabulated quadrupole moment Q (Stone, IAEA, INDC(NDS)-0833, 2021). A site's number counts its element's sites in the structure's order.", "Spin–orbit coupling is left out, which can move the gradients at and beside Sb. In our tests it moved some heavy elements' by next to nothing, and Bi's in Bi₂Se₃ by over half.", "We haven't compared a gradient at Ra with measurement, so the known error doesn't cover it.", "The remaining notes are on the crystal's structure and ground state.", "Nearly all the compounds of Ra from which the hull is built are copies of like elements' compounds, so a missing competing phase is likelier than usual."], "caution": "Some of these results are doubtful; see the notes after them.", "structure": {"cell": {"a": 17.16, "b": 4.826, "c": 8.455, "beta": 114.11}, "sites": [["Li", "4i", 0.0242, 0, 0.3513], ["Li", "4i", 0.3143, 0, 0.5448], ["Li", "4i", 0.3968, 0, 0.3148], ["Ra", "4i", 0.1519, 0, 0.0838], ["Sb", "4i", 0.1764, 0, 0.6586], ["Sb", "4i", 0.4798, 0, 0.8181]], "relaxed_in": "r²SCAN+rVV10", "starting_structure": "a guess, made by putting other elements into another crystal's structure, with its cell estimated from like compounds, by learned potentials and a fit to DFT's volumes"}, "values": {"sites": {"Li1": {"Vzz_1e21_V_per_m2": 0.094, "asymmetry": 0.39, "isotope": "7Li", "quadrupole_coupling_size_MHz": 0.091, "highest_NQR_line_MHz": 0.047}, "Li2": {"Vzz_1e21_V_per_m2": 0.028, "asymmetry": 0.95, "isotope": "7Li", "quadrupole_coupling_size_MHz": 0.027, "highest_NQR_line_MHz": 0.015}, "Li3": {"Vzz_1e21_V_per_m2": 0.24, "asymmetry": 0.27, "isotope": "7Li", "quadrupole_coupling_size_MHz": 0.234, "highest_NQR_line_MHz": 0.119}, "Ra": {"Vzz_1e21_V_per_m2": -4.51, "asymmetry": 0.89}, "Sb1": {"Vzz_1e21_V_per_m2": -4.9, "asymmetry": 0.23, "Vzz_axis": "along b", "isotope": "121Sb", "quadrupole_coupling_size_MHz": 64.3, "highest_NQR_line_MHz": 19.1}, "Sb2": {"Vzz_1e21_V_per_m2": 45.3, "asymmetry": 0.06, "Vzz_axis": "towards a neighbouring Sb", "isotope": "121Sb", "quadrupole_coupling_size_MHz": 595, "highest_NQR_line_MHz": 178}}}, "ground_state": {"method": "r²SCAN+rVV10", "program": "dft", "energy_above_hull_meV_per_atom": 17, "magnetic_order": "none"}, "notes_on_the_results": {"notes": ["By Löwdin's projections, Sb1's p orbital along the axis of Vzz holds 1.53 electrons, and the two across it 1.48 each on average; Sb2's p orbital along the axis of Vzz holds 1.01 electrons, and the two across it 1.52 each on average. These counts move charge from anions to cations, so they compare only between sites with like neighbours, and to about 0.03 electron. In our tests such counts followed large changes of a gradient, but not always those of about 10%.", "Where the asymmetry is near 1, Vzz's sign and axis say little.", "The remaining notes are on the crystal's structure and ground state.", "In r²SCAN+rVV10, a gap as narrow as this crystal's is often half the real one, or less."]}, "run_times": {"this_property": ["r²SCAN+rVV10 single point with electric field gradients (12 atoms, 135 k-points): 16 s on 16 vCPUs (Intel Xeon).", "r²SCAN+rVV10 single point (12 atoms, 135 k-points): 17 s on 16 vCPUs (Intel Xeon).", "Together these used 8.8 vCPU-minutes."]}}